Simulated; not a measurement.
{"what": "The passage of one Cd atom through monolayer 1T-HfS₂ with no defect.", "series": ["Metals through monolayer 1T-HfS₂ with no defect (the metal changes)", "Cd through openings in monolayer 1T-HfS₂ (the opening changes)", "Cd through sheets with no defect (the sheet changes)"], "method": "Plane-wave PAW DFT in our DFT code, with a smooth cutoff about 390 eV, Gaussian smearing of 0.01 eV, a dipole correction and a search for lower electronic states at each minimum and top. Structures, and every value that names no other method, are from r²SCAN+rVV10 on Γ alone, at its own lattice constant. The values of HSE06+rVV10, rev-vdW-DF2, RPBE are single points at those structures, and not their own minima or saddles. HSE06's rVV10 has our DFT code's own fitted damping. RPBE has no dispersion. Each value under energies includes the change that r²SCAN+rVV10 gave on a Γ-centred 3×3 k-mesh. The periodic cell is neutral, with one guest, and the sheet free-standing, with no substrate, metal film or field. Energies are static, with no zero-point or thermal terms, and with collinear spin and no spin–orbit coupling.", "search": "The learned potential PET-MAD-S 1.6 proposed the structures: it dropped the atom on up to ten spots of each face (or of one, where they're alike) and put it at 16 random places in the sheet, all within 2.4 Å of the cell's middle, and relaxed 13 ways through, of which 1 had its minima relaxed in DFT. The minima and tops given here were then relaxed in r²SCAN+rVV10, with every atom free and the cell fixed, the tops by a climbing elastic band. The atom was also dropped on any of the usual sites that those lacked in r²SCAN+rVV10 itself. The path is the lowest over all those hops, which may be joined through copies by symmetry. Hops that looked far lower than the highest weren't climbed. No path was tried on which the atom stays behind in place of one of the sheet's, so a lower route may exist. The landings and the path were chosen on the coarser k-mesh. In choosing the deepest minimum, one more within 0.15 eV of the lowest was also compared on the finer one.", "lab_check": "The barriers are unchecked, as we found no measured one for a metal's passage through a known opening. Against related measurements, mostly on supported sheets or bulk crystals, r²SCAN+rVV10 missed two of our marks. Taking a top under the free atom's energy plus 0.3 eV as passable, it gave 4 of 5 reported outcomes (3 of them inferred with DFT's help), but not the only one that was blocked, Au at bilayer silica. For K on graphene it gave a binding 46% (0.46 eV) stronger, and a height just over 7% lower, than those on graphite, against marks of 25% and 7%. It met our marks on 6 bond lengths in graphene's holes (1.2% off on average; 4 are EXAFS fits of N-doped carbon powders) and on adatoms' sites and magnetism (5 of 6 right, but not Co's site).", "known_errors": "The search can miss a lower path or minimum. A second one, with other random starts and twice the effort, moved 5 of 58 random cases' barriers by over 0.1 eV: one down by 0.4 eV (53%), and four up by 8 to 14%. Another learned potential led DFT to a barrier over 0.1 eV lower in 2 of 27 (by 4 to 5%), and to such a deeper minimum in 1 of 28 (by 7% of its binding). Cells about twice as large moved 10 barriers by 0.05 eV on average (1.5% of their mean, but 45% of the smallest), and their binding energies by up to 7%, though the cases that depend most on the k-mesh weren't among them. In 4 cases VASP, on the same structures, differed by up to 0.02 eV in the barrier (at most 8%) and up to 0.13 eV in the binding energy (29% of that one).", "definitions": "A minimum counts if the guest has pulled none of the sheet's atoms from its place, or else only where no other was found. A landing is the lowest such one that an atom dropped from that side relaxed into, which can lie within the sheet, or at which the proposed paths stopped at over 1.9 Å from the middle on that side, if the way from there has the same top. A barrier is the path's top over that landing, so it leaves out the energy to get away again afterwards. The binding energy is the free atom's and the empty sheet's, less that of the deepest minimum that counts, which needn't lie on the path. A height is over the sheet's middle plane, as that lies about the atom. The solid metal is hcp Cd.", "doubts": ["Some of these results are doubtful; see the notes after them."], "empty_sheet": {"cell": "Hf16S32", "unstrained_lattice_constant_A": 3.633, "faces_are_alike": true, "widest_straight_channel_radius_to_the_nuclei_A": 1.21, "cell_moment_muB": {"r²SCAN+rVV10": 0.0, "HSE06+rVV10": 0.0, "rev-vdW-DF2": 0.0, "RPBE": 0.0}, "highest_filled_and_lowest_empty_level_from_the_upper_vacuum_eV": {"r²SCAN+rVV10": [-6.69, -5.09], "HSE06+rVV10": [-7.04, -4.94]}}, "free_atom_moment_muB": {"r²SCAN+rVV10": 0.0, "HSE06+rVV10": 0.0, "rev-vdW-DF2": 0.0, "RPBE": 0.0}, "energies": {"barrier_from_above_eV": {"r²SCAN+rVV10": 4.9, "HSE06+rVV10": 5.03, "rev-vdW-DF2": 4.71, "RPBE": 5.01}, "binding_energy_eV": {"r²SCAN+rVV10": 0.24, "HSE06+rVV10": 0.22, "rev-vdW-DF2": 0.17, "RPBE": -0.18}, "top_over_the_free_atom_eV": {"r²SCAN+rVV10": 4.66, "HSE06+rVV10": 4.8, "rev-vdW-DF2": 4.53, "RPBE": 5.19}, "deepest_minimum_over_the_solid_metal_eV": {"r²SCAN+rVV10": 1.09}, "top_over_the_solid_metal_eV": {"r²SCAN+rVV10": 5.99}}, "agreement": {"barrier_from_above": "The 4 functionals span 0.32 eV (7% of r²SCAN+rVV10's value), and agree on the sign.", "binding_energy": "The 4 functionals span 0.42 eV (175% of r²SCAN+rVV10's value), and differ in sign.", "top_over_the_free_atom": "The 4 functionals span 0.66 eV (14% of r²SCAN+rVV10's value), and agree on the sign."}, "rates": {"about": "log₁₀ of the passages a second of an atom at the upper landing, by Arrhenius's law with an assumed, and not calculated, attempt frequency of 10¹³ per second. It leaves out getting away on the far side, and the atom's leaving by easier ways.", "at_100_C": {"r²SCAN+rVV10": -53.2, "HSE06+rVV10": -54.9, "rev-vdW-DF2": -50.6, "RPBE": -54.7, "spread_in_decades": 4.3}, "at_400_C": {"r²SCAN+rVV10": -23.7, "HSE06+rVV10": -24.7, "rev-vdW-DF2": -22.3, "RPBE": -24.5, "spread_in_decades": 2.4}}, "landing_from_above": {"height_A": 4.01, "nearest_neighbours_A": {"S": [3.28, 3.29, 3.29]}, "guest_hirshfeld_moment_muB": 0.0, "guest_bader_charge_e": 0.18, "largest_move_of_a_sheet_atom_A": 0.05, "cell_moment_muB": {"r²SCAN+rVV10": 0.0, "HSE06+rVV10": 0.0, "rev-vdW-DF2": 0.0, "RPBE": 0.0}, "highest_filled_and_lowest_empty_level_from_the_upper_vacuum_eV": {"r²SCAN+rVV10": [-5.63, -5.04], "HSE06+rVV10": [-5.72, -4.88]}}, "top_of_the_path": {"height_A": 0.03, "nearest_neighbours_A": {"S": [2.41, 2.48], "Hf": [2.67, 2.74, 3.1, 3.38]}, "guest_hirshfeld_moment_muB": 0.01, "guest_bader_charge_e": 0.72, "sheet_bonds_opened": ["Hf–S from 2.54 to 4.63 Å", "Hf–S from 2.54 to 4.29 Å"], "largest_move_of_a_sheet_atom_A": 1.28, "cell_moment_muB": {"r²SCAN+rVV10": 0.0, "HSE06+rVV10": 0.0, "rev-vdW-DF2": 0.0, "RPBE": 0.0}, "about_the_moments": "On the finer k-mesh r²SCAN+rVV10 gives the cell 1.1 μB, so these moments, and the splitting of any levels, come partly from the coarser one.", "highest_filled_and_lowest_empty_level_from_the_upper_vacuum_eV": {"r²SCAN+rVV10": [-5.14, -5.02], "HSE06+rVV10": [-5.17, -4.87]}, "energy_of_bending_the_sheet_alone_eV": 4.66}, "path": {"about": "From above to below, in r²SCAN+rVV10, without the finer mesh. Energies count from the landing from above, and the images' include the smearing's entropy.", "steps": [{"minimum_eV": 0.0, "height_A": 4.01, "nearest_neighbours_A": {"S": [3.28, 3.29, 3.29]}}, {"hop": "climbed", "top_eV": 4.37, "images_height_A": [4.01, 4.17, 2.4, 1.49, 0.03, -1.28, -2.39, -3.91, -4.01], "images_eV": [0.0, 0.07, 1.77, 3.18, 4.38, 3.45, 1.83, 0.13, 0.0], "images_cell_moment_muB": [0, 0, 0, 0, 0, 0, 0, 0, 0]}, {"minimum_eV": 0.0, "height_A": -4.01, "nearest_neighbours_A": {"S": [3.28, 3.29, 3.29]}}]}, "structures": {"about": "Cartesian positions in Å, from r²SCAN+rVV10, of the guest and of 24 of the sheet's atoms about its way.", "cell": [[14.533, 0.0, 0.0], [-7.267, 12.586, 0.0], [0.0, 0.0, 17.0]], "empty": ["Hf -0.91 1.57 0.00", "S 0.91 0.52 1.44", "S -0.91 -0.52 -1.44", "S -0.91 3.67 1.44", "S -2.72 2.62 -1.44", "Hf 0.91 -1.57 0.00", "S 2.73 -2.62 1.44", "S 0.91 -3.67 -1.44", "Hf 2.72 1.57 0.00", "S 4.54 0.53 1.44", "S 2.73 -0.52 -1.44", "Hf 0.91 4.72 0.00", "S 2.72 3.67 1.44", "S 0.91 2.62 -1.44", "Hf 4.54 -1.57 0.00", "S 4.54 2.62 -1.44", "S -4.54 -2.62 1.44", "Hf -4.54 1.57 0.00", "S -2.73 0.53 1.44", "S -4.54 -0.52 -1.44", "Hf -0.91 -4.72 0.00", "Hf -2.72 -1.57 0.00", "S -0.91 -2.62 1.44", "S -2.72 -3.67 -1.44"], "landing_from_above": ["Cd -0.91 -0.53 3.98", "Hf -0.91 1.58 -0.05", "S 0.88 0.51 1.42", "S -0.91 -0.52 -1.47", "S -0.91 3.65 1.43", "S -2.74 2.63 -1.44", "Hf 0.91 -1.57 -0.05", "S 2.71 -2.61 1.43", "S 0.91 -3.69 -1.44", "Hf 2.72 1.57 0.02", "S 4.54 0.52 1.45", "S 2.74 -0.51 -1.44", "Hf 0.91 4.72 0.00", "S 2.72 3.67 1.45", "S 0.92 2.63 -1.44", "Hf 4.54 -1.58 0.00", "S 4.54 2.62 -1.42", "S -4.53 -2.61 1.43", "Hf -4.54 1.57 0.02", "S -2.70 0.51 1.42", "S -4.56 -0.51 -1.44", "Hf -0.91 -4.71 0.02", "Hf -2.73 -1.58 -0.05", "S -0.91 -2.59 1.42", "S -2.73 -3.69 -1.44"], "top_of_the_path": ["Cd 0.12 0.22 0.07", "Hf -1.49 2.04 -1.04", "S 1.33 0.23 2.15", "S -1.18 -0.28 -1.99", "S -1.09 3.53 0.98", "S -3.29 3.02 -2.14", "Hf 1.37 -2.04 0.97", "S 3.23 -3.00 1.99", "S 1.04 -3.49 -1.06", "Hf 2.91 1.50 0.49", "S 4.77 0.46 1.72", "S 2.60 -0.71 -0.82", "Hf 0.87 4.68 -0.05", "S 2.62 3.73 1.57", "S 1.02 2.41 -1.33", "Hf 4.74 -1.65 0.24", "S 4.44 2.52 -1.23", "S -4.45 -2.53 1.24", "Hf -4.74 1.67 -0.28", "S -2.62 0.76 0.84", "S -4.68 -0.52 -1.69", "Hf -0.88 -4.68 0.11", "Hf -2.76 -1.49 -0.37", "S -1.06 -2.46 1.43", "S -2.62 -3.72 -1.52"]}, "notes_on_the_results": {"doubts": ["The finer k-mesh moved r²SCAN+rVV10's barrier from 4.37 to 4.90 eV, so it probably depends on the cell's size too."]}, "run_times": ["relaxation with r²SCAN+rVV10 in our DFT code (3 atoms): 8 s on 8 vCPUs (AMD EPYC).", "starting structures, relaxed by the learned potential PET-MAD-S 1.6 (48 atoms): 26 s on 4 vCPUs (AMD EPYC).", "r²SCAN+rVV10 relaxations in our DFT code, with searches for lower electronic states, 6 runs (48 to 49 atoms): 41 to 238 s each on 16 vCPUs (AMD EPYC, Intel Xeon).", "a search for resting places and paths, by the learned potential PET-MAD-S 1.6 (49 atoms): 408 s on 8 vCPUs (Intel Xeon).", "r²SCAN+rVV10 climbing elastic band in our DFT code, with a search for lower electronic states at its top (49 atoms): 772 s on 16 vCPUs (Intel Xeon).", "single points in our DFT code, with searches for lower electronic states, by r²SCAN+rVV10, rev-vdW-DF2, RPBE, 5 runs (1 to 49 atoms): 16 to 525 s each on 16 vCPUs (AMD EPYC, Intel Xeon 6975P-C).", "HSE06+rVV10 single point in our DFT code, started from r²SCAN+rVV10's, with searches for lower electronic states, 3 runs (1 to 49 atoms): 13 to 28 s each on one H100.", "single points in our DFT code, with searches for lower electronic states, by r²SCAN+rVV10 (48 atoms): 47 s on 16 vCPUs (Intel Xeon).", "HSE06+rVV10 single point in our DFT code, started from r²SCAN+rVV10's, with searches for lower electronic states (48 atoms): 27 s on one H200.", "r²SCAN+rVV10 relaxation of the solid metal in our DFT code (2 atoms): 7 s on 8 vCPUs (AMD EPYC)."]}